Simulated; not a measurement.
{"formula": "FrNiCoF6", "space_group": "Imma", "property": "magnetic ordering temperature, exchange couplings and magnons", "method": {"name": "r²SCAN+U (U = 2.4 eV on Ni and 2.3 eV on Co) fit to collinear orders' energies, with a classical Monte Carlo", "program": "The DFT code and UppASD 6.0.2", "known_error": "On oxides and fluorides with a U it was mostly too low, and came within a quarter of the measured ordering temperature for 7 of 9 in our first test but only 1 of 11 in a second, where it gave 0.1 to 2 times the measured one, and it was far too high for a ferromagnetic iodide."}, "notes": ["The couplings are from the energies of collinear orders, with the relaxed crystal held. 14 runs were made, in cells of up to 36 atoms. The k-meshes have 24 to 45 points.", "In a ferrimagnet the Curie–Weiss temperature describes only the susceptibility far above the transition, and says little about the transition itself.", "The Curie–Weiss temperature is much rougher than an ordering temperature, and can have the wrong sign where couplings compete.", "A coupling's neighbours are the number of such pairs that an atom of its first site has, on average.", "With a U the couplings and magnons may still be too strong. Classical spins order too low, which can hide that in the temperature.", "The values leave out spin–orbit coupling.", "The remaining notes are on the crystal's structure and ground state.", "Nearly all the compounds of Fr from which the hull is built are copies of like elements' compounds, so a missing competing phase is likelier than usual.", "In our tests on five chlorides and bromides, the gap in r²SCAN with a U was up to 1.5 eV too narrow. We have tested no fluoride, whose gap may be several eV too narrow.", "r²SCAN+U can choose the wrong magnetic order, or give one to a crystal that really has none."], "structure": {"cell": {"a": 7.336, "b": 7.313, "c": 10.282}, "sites": [["Fr", "4e", 0, 0.25, 0.6295], ["Ni", "4a", 0, 0, 0], ["Co", "4c", 0.25, 0.25, 0.25], ["F", "4e", 0, 0.25, 0.3183], ["F", "4e", 0, 0.25, 0.9296], ["F", "16j", 0.1956, 0.0619, 0.1292]], "relaxed_in": "r²SCAN+U (U = 2.4 eV on Ni and 2.3 eV on Co)", "starting_structure": "a guess, made by putting other elements into another crystal's structure, with its cell estimated from like compounds, by learned potentials and a fit to DFT's volumes"}, "values": {"curie_temperature_K": 91, "mean_field_temperature_K": 183, "curie_weiss_temperature_K": -286, "model_keeps_the_order": true, "magnon_bandwidth_meV": 61, "spin_wave_stiffness_meV_Å2": 151, "exchange_stiffness_pJ_per_m": 0.87, "mean_spins_with_what_they_induce_μB": {"Ni": 2.0, "Co": 4.0}, "chief_couplings": [{"pair": "Ni–Co", "distance_Å": 3.65, "neighbours": 4, "spins": "opposed", "J_meV": -15.8}, {"pair": "Ni–Co", "distance_Å": 6.33, "neighbours": 4, "spins": "opposed", "J_meV": -0.38}, {"pair": "Ni–Ni", "distance_Å": 3.66, "neighbours": 2, "spins": "parallel", "J_meV": -4.3}, {"pair": "Ni–Ni", "distance_Å": 6.32, "neighbours": 4, "spins": "parallel", "J_meV": -0.39}, {"pair": "Co–Co", "distance_Å": 3.67, "neighbours": 2, "spins": "parallel", "J_meV": -11.8}, {"pair": "Co–Co", "distance_Å": 6.31, "neighbours": 4, "spins": "parallel", "J_meV": -0.47}]}, "ground_state": {"method": "r²SCAN+U", "program": "dft", "energy_above_hull_meV_per_atom": 0, "magnetic_order": "ferrimagnetic"}, "notes_on_the_results": {"notes": ["They are fitted to E = −Σ J e·e over pairs of unit vectors, so a positive J favours parallel spins. There are 7 couplings, out to 6.3 Å, which take in those of longer bonds. Of the couplings, 1 is too small to tell from none, and taken as none. The fit misses the energies by 0.20 meV per spin, where those energies span 65 meV per spin.", "All of one atom's couplings add up to: Ni +54.5, Co +39.2 meV. In such a sum each counts as positive where it favours this order. In the model, parallel spins lie 65 meV per spin above this order, with the structure held.", "In the model this order is stable against every small turn, so no spiral, canting or other order lies lower.", "The magnons are from linear spin-wave theory without anisotropy. Their stiffness is the geometric mean of three principal values that run from 48 to 380 meV Å².", "With the same couplings, quantum spins that all had one S would have mean-field and Curie–Weiss temperatures (S + 1)/S times as large as these classical ones. But the model's moments differ in size, and if the real spins do too, no such factor holds."]}, "run_times": {"this_property": ["r²SCAN+U single point, 4 runs (18 atoms, 45 k-points, spin-polarised): 74 s to 3.6 min each on 4 vCPUs (Intel Xeon), summing to 8.7 min.", "r²SCAN+U single point, 10 runs (spin-polarised): from 63 s (18 atoms, 45 k-points) to 2.3 min (36 atoms, 24 k-points) on 16 vCPUs (Intel Xeon), summing to 17 min.", "UppASD, classical Heisenberg Monte Carlo temperature scan with the model's ground state and spin waves (4 spins and 28 couplings per cell, supercells of some thousands of spins): 20 s on 16 vCPUs (AMD EPYC).", "Together these used 5.2 vCPU-hours."]}}